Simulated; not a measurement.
{"series": "on several surfaces: Ni(iPr-amd)₂ binds at X–H and loses iPr-amd as HiPr-amd", "what_changes": "the surface", "about": "These values are gathered from the members' own records, and the series may have further members that aren't given here. A pair of members is compared in the methods that have both. The methods disagree on it if two put it in opposite orders, each by more than any stated margin, and it's otherwise too close to tell if one is within that margin. Signs are counted likewise. A percentage is null where the mean size is within the margin. Agreement between methods doesn't show that they're right.", "quantities": [{"quantity": "the barrier from the lowest earlier minimum on the surface to the saddle, in eV", "methods_and_checks": [{"for": ["Si(100)-(2×1), with one H on each dimer atom"], "about": "Plane-wave PAW DFT on slabs in the DFT code, with no zero-point terms. A learned potential proposed the structures, r²SCAN+rVV10 converged them, and any other method is a single point on those. This sort of step hasn't been checked against measurements. Where 17 of our saddles' energies from the gas were set against experiments, mostly for small molecules on silicon and metals, r²SCAN+rVV10 was off by 0.38 eV on average (70% of their mean size), and too low in 16. On the same structures the error was 0.30 eV (55%) in rev-vdW-DF2, 0.28 eV (51%) in RPBE. RPBE has no dispersion term, so can put a state that dispersion binds, as it does a large adsorbed molecule, far too high. The methods' agreement is therefore also counted without it."}, {"for": ["hydroxylated monoclinic HfO₂(-111), with 2.3 terminal OH and 2.3 bridging OH per nm²", "hydroxylated α-Al₂O₃(0001), with 15.3 bridging OH per nm²", "α-cristobalite SiO₂(101) with 4.9 single silanols per nm²", "β-Si₃N₄(0001) with 6.0 NH₂ and 6.0 NH per nm²"], "about": "Plane-wave PAW DFT on slabs in the DFT code, with no zero-point terms. A learned potential proposed the structures, r²SCAN+rVV10 converged them, and any other method is a single point on those. This sort of step missed our check against measurements. Against 4 measured apparent activation energies, of silanes with silica's OH and of water with Al–CH₃, with zero-point terms added, r²SCAN+rVV10 was off by 0.27 eV on average (31% of their mean size), and too low in 2. On the same structures the error was 0.26 eV (30%) in HSE06-D3(BJ), 0.28 eV (33%) in rev-vdW-DF2, 0.48 eV (56%) in RPBE. Of 5 differences over 0.3 eV between those cases, r²SCAN+rVV10 had the right sign in 3, and was off by 0.45 eV (55%) on average. One reference was measured in supercritical CO₂, and one is our slope through two measured rates. No barrier of a metal precursor, or on a nitride, was checked. As a rough test of energies, one molecule's ligand exchanges in r²SCAN+rVV10 released this share of a whole cycle's measured heat, which includes the film's condensation: 72% for Al₂O₃. RPBE has no dispersion term, so can put a state that dispersion binds, as it does a large adsorbed molecule, far too high. The methods' agreement is therefore also counted without it."}], "members": [{"member": "Si(100)-(2×1), with one H on each dimer atom", "note": "Its own record lists a doubt.", "r²SCAN+rVV10": 0.77, "HSE06-D3(BJ)": 0.74, "rev-vdW-DF2": 1.3, "RPBE": 1.93}, {"member": "hydroxylated monoclinic HfO₂(-111), with 2.3 terminal OH and 2.3 bridging OH per nm²", "note": "No saddle was found, and the barrier is unknown."}, {"member": "hydroxylated α-Al₂O₃(0001), with 15.3 bridging OH per nm²", "note": "Its own record lists a doubt. Its path starts with a bond already parted, so its barrier may be only a later part's. Its largest rise ends at a product far above its lowest.", "r²SCAN+rVV10": 0.6, "HSE06-D3(BJ)": 0.52, "rev-vdW-DF2": 1.36, "RPBE": 1.62, "ωB97M-V": 0.49}, {"member": "α-cristobalite SiO₂(101) with 4.9 single silanols per nm²", "note": "Only a part of the step has a saddle."}, {"member": "β-Si₃N₄(0001) with 6.0 NH₂ and 6.0 NH per nm²", "note": "Its own record lists a doubt. Its path starts with a bond already parted, so its barrier may be only a later part's. Its largest rise ends at a product far above its lowest.", "r²SCAN+rVV10": 0.66, "HSE06-D3(BJ)": 0.55, "rev-vdW-DF2": 1.46, "RPBE": 2.18, "ωB97M-V": 0.56}], "agreement": {"margin": 0.03, "all methods but RPBE": {"on_each_member's_sign": {"agree": 3, "disagree": 0}, "on_each_pair's_order": {"agree": 0, "disagree": 2, "too_close_to_tell": 1}}, "all methods": {"on_each_member's_sign": {"agree": 3, "disagree": 0}, "on_each_pair's_order": {"agree": 0, "disagree": 2, "too_close_to_tell": 1}}, "HSE06-D3(BJ) against r²SCAN+rVV10": {"on_each_member's_sign": {"agree": 3, "disagree": 0}, "on_each_pair's_order": {"agree": 2, "disagree": 0, "too_close_to_tell": 1}, "mean_difference": -0.0733, "mean_absolute_difference_as_percent_of_the_mean_size": 10.8, "mean_absolute_difference_in_changes_between_members_as_percent_of_their_mean_size": 47.1}, "rev-vdW-DF2 against r²SCAN+rVV10": {"on_each_member's_sign": {"agree": 3, "disagree": 0}, "on_each_pair's_order": {"agree": 1, "disagree": 2}, "mean_difference": 0.697, "mean_absolute_difference_as_percent_of_the_mean_size": 103.0, "mean_absolute_difference_in_changes_between_members_as_percent_of_their_mean_size": 158.8}, "ωB97M-V against r²SCAN+rVV10": {"on_each_member's_sign": {"agree": 2, "disagree": 0}, "on_each_pair's_order": {"agree": 1, "disagree": 0}, "mean_difference": -0.105, "mean_absolute_difference_as_percent_of_the_mean_size": 16.7, "mean_absolute_difference_in_changes_between_members_as_percent_of_their_mean_size": 16.7}, "RPBE against r²SCAN+rVV10": {"on_each_member's_sign": {"agree": 3, "disagree": 0}, "on_each_pair's_order": {"agree": 2, "disagree": 1}, "mean_difference": 1.23, "mean_absolute_difference_as_percent_of_the_mean_size": 182.3, "mean_absolute_difference_in_changes_between_members_as_percent_of_their_mean_size": 294.1}}}, {"quantity": "the largest rise on the whole way from the reactants to the products, any desorption included, in eV", "methods_and_checks": [{"for": ["Si(100)-(2×1), with one H on each dimer atom"], "about": "Plane-wave PAW DFT on slabs in the DFT code, with no zero-point terms. A learned potential proposed the structures, r²SCAN+rVV10 converged them, and any other method is a single point on those. This sort of step hasn't been checked against measurements. Where 17 of our saddles' energies from the gas were set against experiments, mostly for small molecules on silicon and metals, r²SCAN+rVV10 was off by 0.38 eV on average (70% of their mean size), and too low in 16. On the same structures the error was 0.30 eV (55%) in rev-vdW-DF2, 0.28 eV (51%) in RPBE. RPBE has no dispersion term, so can put a state that dispersion binds, as it does a large adsorbed molecule, far too high. The methods' agreement is therefore also counted without it."}, {"for": ["hydroxylated monoclinic HfO₂(-111), with 2.3 terminal OH and 2.3 bridging OH per nm²", "hydroxylated α-Al₂O₃(0001), with 15.3 bridging OH per nm²", "α-cristobalite SiO₂(101) with 4.9 single silanols per nm²", "β-Si₃N₄(0001) with 6.0 NH₂ and 6.0 NH per nm²"], "about": "Plane-wave PAW DFT on slabs in the DFT code, with no zero-point terms. A learned potential proposed the structures, r²SCAN+rVV10 converged them, and any other method is a single point on those. This sort of step missed our check against measurements. Against 4 measured apparent activation energies, of silanes with silica's OH and of water with Al–CH₃, with zero-point terms added, r²SCAN+rVV10 was off by 0.27 eV on average (31% of their mean size), and too low in 2. On the same structures the error was 0.26 eV (30%) in HSE06-D3(BJ), 0.28 eV (33%) in rev-vdW-DF2, 0.48 eV (56%) in RPBE. Of 5 differences over 0.3 eV between those cases, r²SCAN+rVV10 had the right sign in 3, and was off by 0.45 eV (55%) on average. One reference was measured in supercritical CO₂, and one is our slope through two measured rates. No barrier of a metal precursor, or on a nitride, was checked. As a rough test of energies, one molecule's ligand exchanges in r²SCAN+rVV10 released this share of a whole cycle's measured heat, which includes the film's condensation: 72% for Al₂O₃. RPBE has no dispersion term, so can put a state that dispersion binds, as it does a large adsorbed molecule, far too high. The methods' agreement is therefore also counted without it."}], "members": [{"member": "Si(100)-(2×1), with one H on each dimer atom", "note": "Its own record lists a doubt.", "r²SCAN+rVV10": 0.88, "HSE06-D3(BJ)": 1.26, "rev-vdW-DF2": 1.3, "RPBE": 2.7}, {"member": "hydroxylated monoclinic HfO₂(-111), with 2.3 terminal OH and 2.3 bridging OH per nm²", "note": "No saddle was found, and the barrier is unknown."}, {"member": "hydroxylated α-Al₂O₃(0001), with 15.3 bridging OH per nm²", "note": "Its own record lists a doubt. Its path starts with a bond already parted, so its barrier may be only a later part's. Its largest rise ends at a product far above its lowest.", "r²SCAN+rVV10": 1.33, "HSE06-D3(BJ)": 1.21, "rev-vdW-DF2": 1.89, "RPBE": 2.71, "ωB97M-V": 1.35}, {"member": "α-cristobalite SiO₂(101) with 4.9 single silanols per nm²", "note": "Its own record lists a doubt.", "r²SCAN+rVV10": 1.28, "HSE06-D3(BJ)": 1.25, "rev-vdW-DF2": 1.43, "RPBE": 0.92, "ωB97M-V": 1.5}, {"member": "β-Si₃N₄(0001) with 6.0 NH₂ and 6.0 NH per nm²", "note": "Its own record lists a doubt. Its path starts with a bond already parted, so its barrier may be only a later part's. Its largest rise ends at a product far above its lowest. The program warned of one of its states in rev-vdW-DF2 and RPBE.", "r²SCAN+rVV10": 1.82, "HSE06-D3(BJ)": 1.65, "rev-vdW-DF2": 2.09, "RPBE": 2.67, "ωB97M-V": 1.8}], "agreement": {"margin": 0.03, "all methods but RPBE": {"on_each_member's_sign": {"agree": 4, "disagree": 0}, "on_each_pair's_order": {"agree": 3, "disagree": 2, "too_close_to_tell": 1}}, "all methods": {"on_each_member's_sign": {"agree": 4, "disagree": 0}, "on_each_pair's_order": {"agree": 1, "disagree": 4, "too_close_to_tell": 1}}, "HSE06-D3(BJ) against r²SCAN+rVV10": {"on_each_member's_sign": {"agree": 4, "disagree": 0}, "on_each_pair's_order": {"agree": 3, "disagree": 2, "too_close_to_tell": 1}, "mean_difference": 0.015, "mean_absolute_difference_as_percent_of_the_mean_size": 13.2, "mean_absolute_difference_in_changes_between_members_as_percent_of_their_mean_size": 60.6}, "rev-vdW-DF2 against r²SCAN+rVV10": {"on_each_member's_sign": {"agree": 4, "disagree": 0}, "on_each_pair's_order": {"agree": 6, "disagree": 0}, "mean_difference": 0.35, "mean_absolute_difference_as_percent_of_the_mean_size": 26.4, "mean_absolute_difference_in_changes_between_members_as_percent_of_their_mean_size": 48.1}, "ωB97M-V against r²SCAN+rVV10": {"on_each_member's_sign": {"agree": 3, "disagree": 0}, "on_each_pair's_order": {"agree": 2, "disagree": 1}, "mean_difference": 0.0733, "mean_absolute_difference_as_percent_of_the_mean_size": 5.9, "mean_absolute_difference_in_changes_between_members_as_percent_of_their_mean_size": 44.4}, "RPBE against r²SCAN+rVV10": {"on_each_member's_sign": {"agree": 4, "disagree": 0}, "on_each_pair's_order": {"agree": 2, "disagree": 2, "too_close_to_tell": 2}, "mean_difference": 0.922, "mean_absolute_difference_as_percent_of_the_mean_size": 83.1, "mean_absolute_difference_in_changes_between_members_as_percent_of_their_mean_size": 246.3}}}, {"quantity": "the saddle's energy from the gas, in eV", "methods_and_checks": [{"for": ["Si(100)-(2×1), with one H on each dimer atom"], "about": "Plane-wave PAW DFT on slabs in the DFT code, with no zero-point terms. A learned potential proposed the structures, r²SCAN+rVV10 converged them, and any other method is a single point on those. This sort of step hasn't been checked against measurements. Where 17 of our saddles' energies from the gas were set against experiments, mostly for small molecules on silicon and metals, r²SCAN+rVV10 was off by 0.38 eV on average (70% of their mean size), and too low in 16. On the same structures the error was 0.30 eV (55%) in rev-vdW-DF2, 0.28 eV (51%) in RPBE. RPBE has no dispersion term, so can put a state that dispersion binds, as it does a large adsorbed molecule, far too high. The methods' agreement is therefore also counted without it."}, {"for": ["hydroxylated monoclinic HfO₂(-111), with 2.3 terminal OH and 2.3 bridging OH per nm²", "hydroxylated α-Al₂O₃(0001), with 15.3 bridging OH per nm²", "α-cristobalite SiO₂(101) with 4.9 single silanols per nm²", "β-Si₃N₄(0001) with 6.0 NH₂ and 6.0 NH per nm²"], "about": "Plane-wave PAW DFT on slabs in the DFT code, with no zero-point terms. A learned potential proposed the structures, r²SCAN+rVV10 converged them, and any other method is a single point on those. This sort of step missed our check against measurements. Against 4 measured apparent activation energies, of silanes with silica's OH and of water with Al–CH₃, with zero-point terms added, r²SCAN+rVV10 was off by 0.27 eV on average (31% of their mean size), and too low in 2. On the same structures the error was 0.26 eV (30%) in HSE06-D3(BJ), 0.28 eV (33%) in rev-vdW-DF2, 0.48 eV (56%) in RPBE. Of 5 differences over 0.3 eV between those cases, r²SCAN+rVV10 had the right sign in 3, and was off by 0.45 eV (55%) on average. One reference was measured in supercritical CO₂, and one is our slope through two measured rates. No barrier of a metal precursor, or on a nitride, was checked. As a rough test of energies, one molecule's ligand exchanges in r²SCAN+rVV10 released this share of a whole cycle's measured heat, which includes the film's condensation: 72% for Al₂O₃. RPBE has no dispersion term, so can put a state that dispersion binds, as it does a large adsorbed molecule, far too high. The methods' agreement is therefore also counted without it."}], "members": [{"member": "Si(100)-(2×1), with one H on each dimer atom", "note": "Its own record lists a doubt.", "r²SCAN+rVV10": -0.3, "HSE06-D3(BJ)": -0.32, "rev-vdW-DF2": -0.32, "RPBE": 2.7}, {"member": "hydroxylated monoclinic HfO₂(-111), with 2.3 terminal OH and 2.3 bridging OH per nm²", "note": "No saddle was found, and the barrier is unknown."}, {"member": "hydroxylated α-Al₂O₃(0001), with 15.3 bridging OH per nm²", "note": "Its own record lists a doubt. Its path starts with a bond already parted, so its barrier may be only a later part's. Its largest rise ends at a product far above its lowest.", "r²SCAN+rVV10": -0.88, "HSE06-D3(BJ)": -0.91, "rev-vdW-DF2": -0.46, "RPBE": 2.71, "ωB97M-V": -1.02}, {"member": "α-cristobalite SiO₂(101) with 4.9 single silanols per nm²", "note": "Only a part of the step has a saddle."}, {"member": "β-Si₃N₄(0001) with 6.0 NH₂ and 6.0 NH per nm²", "note": "Its own record lists a doubt. Its path starts with a bond already parted, so its barrier may be only a later part's. Its largest rise ends at a product far above its lowest.", "r²SCAN+rVV10": -0.41, "HSE06-D3(BJ)": -0.41, "rev-vdW-DF2": -0.02, "RPBE": 2.67, "ωB97M-V": -0.51}], "agreement": {"margin": 0.03, "all methods but RPBE": {"on_each_member's_sign": {"agree": 2, "disagree": 0, "too_close_to_tell": 1}, "on_each_pair's_order": {"agree": 2, "disagree": 1}}, "all methods": {"on_each_member's_sign": {"agree": 0, "disagree": 3}, "on_each_pair's_order": {"agree": 0, "disagree": 2, "too_close_to_tell": 1}}, "HSE06-D3(BJ) against r²SCAN+rVV10": {"on_each_member's_sign": {"agree": 3, "disagree": 0}, "on_each_pair's_order": {"agree": 3, "disagree": 0}, "mean_difference": -0.0167, "mean_absolute_difference_as_percent_of_the_mean_size": 3.1, "mean_absolute_difference_in_changes_between_members_as_percent_of_their_mean_size": 5.2}, "rev-vdW-DF2 against r²SCAN+rVV10": {"on_each_member's_sign": {"agree": 2, "disagree": 0, "too_close_to_tell": 1}, "on_each_pair's_order": {"agree": 2, "disagree": 1}, "mean_difference": 0.263, "mean_absolute_difference_as_percent_of_the_mean_size": 52.2, "mean_absolute_difference_in_changes_between_members_as_percent_of_their_mean_size": 75.9}, "ωB97M-V against r²SCAN+rVV10": {"on_each_member's_sign": {"agree": 2, "disagree": 0}, "on_each_pair's_order": {"agree": 1, "disagree": 0}, "mean_difference": -0.12, "mean_absolute_difference_as_percent_of_the_mean_size": 18.6, "mean_absolute_difference_in_changes_between_members_as_percent_of_their_mean_size": 8.5}, "RPBE against r²SCAN+rVV10": {"on_each_member's_sign": {"agree": 0, "disagree": 3}, "on_each_pair's_order": {"agree": 0, "disagree": 1, "too_close_to_tell": 2}, "mean_difference": 3.22, "mean_absolute_difference_as_percent_of_the_mean_size": 608.2, "mean_absolute_difference_in_changes_between_members_as_percent_of_their_mean_size": 101.7}}}, {"quantity": "the adsorption energy, in eV", "methods_and_checks": [{"for": ["Si(100)-(2×1), with one H on each dimer atom"], "about": "Plane-wave PAW DFT on slabs in the DFT code, with no zero-point terms. A learned potential proposed the structures, r²SCAN+rVV10 converged them, and any other method is a single point on those. This sort of step hasn't been checked against measurements. Where 17 of our saddles' energies from the gas were set against experiments, mostly for small molecules on silicon and metals, r²SCAN+rVV10 was off by 0.38 eV on average (70% of their mean size), and too low in 16. On the same structures the error was 0.30 eV (55%) in rev-vdW-DF2, 0.28 eV (51%) in RPBE. RPBE has no dispersion term, so can put a state that dispersion binds, as it does a large adsorbed molecule, far too high. The methods' agreement is therefore also counted without it."}, {"for": ["hydroxylated monoclinic HfO₂(-111), with 2.3 terminal OH and 2.3 bridging OH per nm²", "hydroxylated α-Al₂O₃(0001), with 15.3 bridging OH per nm²", "α-cristobalite SiO₂(101) with 4.9 single silanols per nm²", "β-Si₃N₄(0001) with 6.0 NH₂ and 6.0 NH per nm²"], "about": "Plane-wave PAW DFT on slabs in the DFT code, with no zero-point terms. A learned potential proposed the structures, r²SCAN+rVV10 converged them, and any other method is a single point on those. This sort of step missed our check against measurements. Against 4 measured apparent activation energies, of silanes with silica's OH and of water with Al–CH₃, with zero-point terms added, r²SCAN+rVV10 was off by 0.27 eV on average (31% of their mean size), and too low in 2. On the same structures the error was 0.26 eV (30%) in HSE06-D3(BJ), 0.28 eV (33%) in rev-vdW-DF2, 0.48 eV (56%) in RPBE. Of 5 differences over 0.3 eV between those cases, r²SCAN+rVV10 had the right sign in 3, and was off by 0.45 eV (55%) on average. One reference was measured in supercritical CO₂, and one is our slope through two measured rates. No barrier of a metal precursor, or on a nitride, was checked. As a rough test of energies, one molecule's ligand exchanges in r²SCAN+rVV10 released this share of a whole cycle's measured heat, which includes the film's condensation: 72% for Al₂O₃. RPBE has no dispersion term, so can put a state that dispersion binds, as it does a large adsorbed molecule, far too high. The methods' agreement is therefore also counted without it."}], "members": [{"member": "Si(100)-(2×1), with one H on each dimer atom", "note": "Its own record lists a doubt.", "r²SCAN+rVV10": -1.07, "HSE06-D3(BJ)": -1.06, "rev-vdW-DF2": -1.62, "RPBE": 0.77}, {"member": "hydroxylated monoclinic HfO₂(-111), with 2.3 terminal OH and 2.3 bridging OH per nm²", "note": "Its own record lists a doubt.", "r²SCAN+rVV10": -1.99, "HSE06-D3(BJ)": -2.14, "rev-vdW-DF2": -1.32, "RPBE": 1.75, "ωB97M-V": -2.28}, {"member": "hydroxylated α-Al₂O₃(0001), with 15.3 bridging OH per nm²", "note": "Its own record lists a doubt. Its path starts with a bond already parted, so its barrier may be only a later part's. Its largest rise ends at a product far above its lowest.", "r²SCAN+rVV10": -1.48, "HSE06-D3(BJ)": -1.44, "rev-vdW-DF2": -1.82, "RPBE": 1.08, "ωB97M-V": -1.51}, {"member": "α-cristobalite SiO₂(101) with 4.9 single silanols per nm²", "note": "Its own record lists a doubt.", "r²SCAN+rVV10": -1.48, "HSE06-D3(BJ)": -1.37, "rev-vdW-DF2": -1.91, "RPBE": 0.22, "ωB97M-V": -1.42}, {"member": "β-Si₃N₄(0001) with 6.0 NH₂ and 6.0 NH per nm²", "note": "Its own record lists a doubt. Its path starts with a bond already parted, so its barrier may be only a later part's. Its largest rise ends at a product far above its lowest.", "r²SCAN+rVV10": -1.07, "HSE06-D3(BJ)": -0.96, "rev-vdW-DF2": -1.47, "RPBE": 0.49, "ωB97M-V": -1.06}], "agreement": {"margin": 0.03, "all methods but RPBE": {"on_each_member's_sign": {"agree": 5, "disagree": 0}, "on_each_pair's_order": {"agree": 4, "disagree": 5, "too_close_to_tell": 1}}, "all methods": {"on_each_member's_sign": {"agree": 0, "disagree": 5}, "on_each_pair's_order": {"agree": 2, "disagree": 8}}, "HSE06-D3(BJ) against r²SCAN+rVV10": {"on_each_member's_sign": {"agree": 5, "disagree": 0}, "on_each_pair's_order": {"agree": 8, "disagree": 0, "too_close_to_tell": 2}, "mean_difference": 0.024, "mean_absolute_difference_as_percent_of_the_mean_size": 5.9, "mean_absolute_difference_in_changes_between_members_as_percent_of_their_mean_size": 27.6}, "rev-vdW-DF2 against r²SCAN+rVV10": {"on_each_member's_sign": {"agree": 5, "disagree": 0}, "on_each_pair's_order": {"agree": 4, "disagree": 4, "too_close_to_tell": 2}, "mean_difference": -0.21, "mean_absolute_difference_as_percent_of_the_mean_size": 33.7, "mean_absolute_difference_in_changes_between_members_as_percent_of_their_mean_size": 112.4}, "ωB97M-V against r²SCAN+rVV10": {"on_each_member's_sign": {"agree": 4, "disagree": 0}, "on_each_pair's_order": {"agree": 5, "disagree": 0, "too_close_to_tell": 1}, "mean_difference": -0.0625, "mean_absolute_difference_as_percent_of_the_mean_size": 6.5, "mean_absolute_difference_in_changes_between_members_as_percent_of_their_mean_size": 39.5}, "RPBE against r²SCAN+rVV10": {"on_each_member's_sign": {"agree": 0, "disagree": 5}, "on_each_pair's_order": {"agree": 2, "disagree": 6, "too_close_to_tell": 2}, "mean_difference": 2.28, "mean_absolute_difference_as_percent_of_the_mean_size": 160.8, "mean_absolute_difference_in_changes_between_members_as_percent_of_their_mean_size": 232.0}}}, {"quantity": "the reaction energy, in eV", "methods_and_checks": [{"for": ["Si(100)-(2×1), with one H on each dimer atom"], "about": "Plane-wave PAW DFT on slabs in the DFT code, with no zero-point terms. A learned potential proposed the structures, r²SCAN+rVV10 converged them, and any other method is a single point on those. This sort of step hasn't been checked against measurements. Where 17 of our saddles' energies from the gas were set against experiments, mostly for small molecules on silicon and metals, r²SCAN+rVV10 was off by 0.38 eV on average (70% of their mean size), and too low in 16. On the same structures the error was 0.30 eV (55%) in rev-vdW-DF2, 0.28 eV (51%) in RPBE. RPBE has no dispersion term, so can put a state that dispersion binds, as it does a large adsorbed molecule, far too high. The methods' agreement is therefore also counted without it."}, {"for": ["hydroxylated monoclinic HfO₂(-111), with 2.3 terminal OH and 2.3 bridging OH per nm²", "hydroxylated α-Al₂O₃(0001), with 15.3 bridging OH per nm²", "α-cristobalite SiO₂(101) with 4.9 single silanols per nm²", "β-Si₃N₄(0001) with 6.0 NH₂ and 6.0 NH per nm²"], "about": "Plane-wave PAW DFT on slabs in the DFT code, with no zero-point terms. A learned potential proposed the structures, r²SCAN+rVV10 converged them, and any other method is a single point on those. This sort of step missed our check against measurements. Against 4 measured apparent activation energies, of silanes with silica's OH and of water with Al–CH₃, with zero-point terms added, r²SCAN+rVV10 was off by 0.27 eV on average (31% of their mean size), and too low in 2. On the same structures the error was 0.26 eV (30%) in HSE06-D3(BJ), 0.28 eV (33%) in rev-vdW-DF2, 0.48 eV (56%) in RPBE. Of 5 differences over 0.3 eV between those cases, r²SCAN+rVV10 had the right sign in 3, and was off by 0.45 eV (55%) on average. One reference was measured in supercritical CO₂, and one is our slope through two measured rates. No barrier of a metal precursor, or on a nitride, was checked. As a rough test of energies, one molecule's ligand exchanges in r²SCAN+rVV10 released this share of a whole cycle's measured heat, which includes the film's condensation: 72% for Al₂O₃. RPBE has no dispersion term, so can put a state that dispersion binds, as it does a large adsorbed molecule, far too high. The methods' agreement is therefore also counted without it."}], "members": [{"member": "Si(100)-(2×1), with one H on each dimer atom", "note": "Its own record lists a doubt.", "r²SCAN+rVV10": -0.54, "HSE06-D3(BJ)": -0.25, "rev-vdW-DF2": -1.21, "RPBE": -0.47}, {"member": "hydroxylated monoclinic HfO₂(-111), with 2.3 terminal OH and 2.3 bridging OH per nm²", "note": "Its own record lists a doubt. In RPBE another of its products lies lower.", "r²SCAN+rVV10": -1.4, "HSE06-D3(BJ)": -1.44, "rev-vdW-DF2": -0.94, "RPBE": 0.5, "ωB97M-V": -1.48}, {"member": "hydroxylated α-Al₂O₃(0001), with 15.3 bridging OH per nm²", "note": "Its own record lists a doubt. Its path starts with a bond already parted, so its barrier may be only a later part's. Its largest rise ends at a product far above its lowest.", "r²SCAN+rVV10": -0.68, "HSE06-D3(BJ)": -0.82, "rev-vdW-DF2": -0.27, "RPBE": 0.75, "ωB97M-V": -0.84}, {"member": "α-cristobalite SiO₂(101) with 4.9 single silanols per nm²", "note": "Its own record lists a doubt. In RPBE another of its products lies lower.", "r²SCAN+rVV10": -0.64, "HSE06-D3(BJ)": -0.71, "rev-vdW-DF2": -0.47, "RPBE": 0.11, "ωB97M-V": -0.7}, {"member": "β-Si₃N₄(0001) with 6.0 NH₂ and 6.0 NH per nm²", "note": "Its own record lists a doubt. Its path starts with a bond already parted, so its barrier may be only a later part's. Its largest rise ends at a product far above its lowest.", "r²SCAN+rVV10": -0.17, "HSE06-D3(BJ)": -0.1, "rev-vdW-DF2": -0.59, "RPBE": 0.62, "ωB97M-V": -0.05}], "agreement": {"margin": 0.03, "all methods but RPBE": {"on_each_member's_sign": {"agree": 5, "disagree": 0}, "on_each_pair's_order": {"agree": 4, "disagree": 6}}, "all methods": {"on_each_member's_sign": {"agree": 1, "disagree": 4}, "on_each_pair's_order": {"agree": 3, "disagree": 7}}, "HSE06-D3(BJ) against r²SCAN+rVV10": {"on_each_member's_sign": {"agree": 5, "disagree": 0}, "on_each_pair's_order": {"agree": 10, "disagree": 0}, "mean_difference": 0.022, "mean_absolute_difference_as_percent_of_the_mean_size": 17.8, "mean_absolute_difference_in_changes_between_members_as_percent_of_their_mean_size": 38.5}, "rev-vdW-DF2 against r²SCAN+rVV10": {"on_each_member's_sign": {"agree": 5, "disagree": 0}, "on_each_pair's_order": {"agree": 4, "disagree": 6}, "mean_difference": -0.01, "mean_absolute_difference_as_percent_of_the_mean_size": 62.1, "mean_absolute_difference_in_changes_between_members_as_percent_of_their_mean_size": 118.8}, "ωB97M-V against r²SCAN+rVV10": {"on_each_member's_sign": {"agree": 4, "disagree": 0}, "on_each_pair's_order": {"agree": 6, "disagree": 0}, "mean_difference": -0.045, "mean_absolute_difference_as_percent_of_the_mean_size": 14.5, "mean_absolute_difference_in_changes_between_members_as_percent_of_their_mean_size": 23.1}, "RPBE against r²SCAN+rVV10": {"on_each_member's_sign": {"agree": 1, "disagree": 4}, "on_each_pair's_order": {"agree": 4, "disagree": 6}, "mean_difference": 0.988, "mean_absolute_difference_as_percent_of_the_mean_size": 144.0, "mean_absolute_difference_in_changes_between_members_as_percent_of_their_mean_size": 166.9}}}]}